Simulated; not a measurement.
{"material": "amorphous SiO₂/largely crystalline HfO₂ with an oxide layer of 75% Nb and 25% Ge", "family": "dipole layers between amorphous silica and largely crystalline hafnia", "design": {"dopant": "Ge", "codopant": "Nb", "share": 75}, "added_cations_1e14_per_cm2": {"Ge": 1.81, "Nb": 5.44}, "method": "Learned potentials made this structure. NEP89 quenched the two films, and PET-MAD relaxed them, and then, with every mass set to 25 u, melted the middle of the stack at 5000 K, held it at 3200 K for 4.5 ps, cooled it to 1400 K in 9 ps and then to 100 K, and relaxed it. r²SCAN at 500 eV (PAW, Γ point, dipole correction) then relaxed it for up to 12 steps, towards 0.12 eV/Å. Atoms tagged 0 stayed where the potentials put them, and those tagged 2 moved as one body. The undoped stacks' and crystalline oxides' values were calculated beforehand in the DFT code, with the same PAW files. A threshold shift is the vacuum step of a blank, which is the same stack with a layer of HfO₂, less this stack's.", "check_against_measurements": "This method missed its check: for six elements, differences between mean shifts were 0.32 V off, where 0.25 was allowed and predicting no change gives 0.44. That supports a large change's direction, and not its size. The other quantities are unchecked. No measured shift was compared for Ge. No measured shift was compared for Nb.", "limits": "There is no silicon channel, gate metal or fixed charge, and the layer was put at the interface by hand. The potentials have no explicit long-range electrostatics. PET-MAD's energies favour large dipoles more than r²SCAN's do, so it probably exaggerates differences between layers. The slab's free faces can set its gap. The melt's height is fixed by an assumed volume for each oxide, which the added thickness mostly repeats.", "note": "This is one small glass. Its step scatters from glass to glass by 0.6 to 1.2 V, depending on the layer, so only the mean of many is a prediction. A state's shares are as the DFT code divides it among the atoms, and another division would give other shares.", "zero_of_the_shifts": "The blank only adds HfO₂ to HfO₂, which should shift nothing, yet its vacuum step lies 0.26 ± 0.05 V from that of the stack with no layer, for an unknown cause. So the zero of these shifts is unsure by about that much, and those from the blank were mostly more negative than the measured ones. This layer's mean shift is negative from the blank and positive from the stack with no layer, so the calculation doesn't show which way it moves a threshold.", "threshold_shift_of_all_cells_V": {"mean": -0.16, "standard_error": 0.061, "cells": 126, "mean_from_the_stack_with_no_layer": 0.1}, "r2SCAN": {"vacuum_step_hafnia_less_silica_eV": -0.957, "slab_gap_eV": 3.498, "highest_filled_state_shares": {"O": 0.94, "Si": 0.0, "Hf": 0.04, "Nb": 0.02, "Ge": 0.0}, "lowest_empty_state_shares": {"O": 0.32, "Si": 0.01, "Hf": 0.04, "Nb": 0.64, "Ge": 0.0}, "threshold_shift_V": -0.592, "largest_force_left_eV_per_angstrom": 0.202, "dopants": {"Ge": {"effective_coordination_number": 3.97, "oxygen_bond_angstrom": 1.751, "share_of_its_oxygens_on_Si": 0.75, "share_of_its_oxygens_on_Hf": 0.12}, "Nb": {"effective_coordination_number": 4.42, "oxygen_bond_angstrom": 1.911, "share_of_its_oxygens_on_Si": 0.23, "share_of_its_oxygens_on_Hf": 0.65}}, "Si_O_Si_bridges": 41, "oxygens_on_one_Si": 14, "O_O_bonds": 0}, "structure_from_the_learned_potentials": {"cell_angstrom": [10.5, 10.5, 30.0], "elements": "O O Si O O O O O O O Si O O O Si Si O O Si Si O O Si Si O O Si O Si Si O Si Si Si Si Si O Si Si O Si O Si O O O O O Si O O O O O O Si O O O O O O O Si O O Si O O O O O Hf O O Hf O O O O O Hf Hf Hf O Hf O O O O Hf O O O Hf O O Hf Hf O O O O O O O Hf O O O Hf Hf Hf O O O O O O O O Hf O O O Hf Hf Hf O Hf O Hf O O Hf O O O O Hf Hf Hf O O O Nb Ge O O O O O O O O O O O Ge O O O Nb Nb O Nb O O Nb O Nb", "tags": "010111010010110100001001011111000111000000000101000011110111110111111000211212212211112222212211112211211212211121122121221121121222211211221221111111111111111111111111111", "positions_angstrom": [[8.918, 8.432, 8.559], [3.419, 0.439, 12.355], [9.775, 1.052, 7.326], [8.023, 10.141, 10.331], [9.886, 8.23, 11.111], [1.446, 0.067, 20.954], [4.837, 8.443, 8.157], [0.867, 6.01, 11.396], [6.283, 1.078, 8.773], [0.777, 1.049, 6.738], [4.92, 1.034, 12.57], [5.702, 6.305, 5.729], [1.321, 10.216, 10.733], [5.058, 6.63, 10.154], [7.134, 6.383, 6.601], [9.522, 2.308, 12.657], [3.78, 4.45, 5.474], [2.109, 9.531, 5.613], [1.842, 8.138, 6.455], [5.511, 2.351, 8.127], [0.528, 7.422, 13.641], [2.535, 3.349, 7.428], [4.111, 5.93, 6.125], [8.037, 3.838, 10.644], [6.579, 3.515, 7.905], [2.074, 7.318, 17.055], [0.562, 1.051, 10.155], [1.93, 5.508, 15.425], [10.383, 7.073, 12.177], [8.605, 8.616, 10.145], [4.159, 5.885, 7.748], [8.142, 3.76, 7.627], [2.794, 3.078, 8.997], [6.146, 4.742, 14.964], [2.169, 5.044, 11.396], [8.758, 5.71, 14.051], [8.94, 2.442, 7.026], [2.239, 0.499, 6.311], [9.228, 8.556, 6.969], [8.087, 7.658, 6.199], [5.133, 6.892, 8.592], [8.111, 5.044, 6.602], [3.501, 2.99, 6.163], [4.367, 2.756, 9.196], [4.866, 2.257, 6.653], [10.265, 1.532, 11.459], [2.849, 6.98, 5.806], [6.966, 5.014, 11.002], [3.508, 9.333, 8.487], [3.264, 0.193, 7.593], [6.653, 6.576, 8.143], [2.259, 8.384, 8.024], [7.433, 7.616, 10.592], [10.105, 5.069, 14.691], [3.467, 5.787, 12.014], [2.795, 9.854, 11.316], [0.204, 7.961, 6.511], [2.443, 4.4, 9.932], [7.442, 2.332, 10.628], [8.98, 6.325, 12.581], [2.906, 8.404, 12.005], [8.305, 1.441, 13.379], [8.663, 4.085, 9.138], [6.937, 0.845, 10.252], [3.714, 9.789, 9.991], [9.061, 3.705, 11.92], [6.384, 6.53, 11.112], [1.775, 1.966, 9.586], [7.434, 4.789, 13.989], [9.102, 10.183, 6.716], [2.8, 1.732, 5.381], [9.939, 0.973, 8.945], [10.294, 8.058, 24.193], [1.859, 0.756, 18.24], [8.398, 5.303, 20.87], [6.794, 2.81, 24.195], [1.432, 5.298, 20.922], [1.547, 4.104, 24.567], [3.294, 1.335, 22.806], [4.051, 9.941, 18.948], [10.292, 9.31, 22.609], [3.294, 2.809, 24.193], [1.393, 9.467, 17.454], [10.36, 9.358, 20.409], [0.261, 8.804, 15.936], [8.703, 6.169, 18.946], [8.544, 1.665, 24.619], [3.294, 6.586, 22.808], [6.795, 6.585, 22.807], [8.543, 9.354, 24.567], [8.544, 5.473, 23.094], [6.001, 7.896, 20.13], [10.295, 6.588, 22.804], [1.543, 1.663, 24.618], [10.372, 3.492, 20.512], [10.29, 4.856, 19.057], [4.808, 1.395, 17.062], [1.199, 6.513, 19.012], [3.294, 8.059, 24.194], [5.044, 1.663, 24.619], [9.876, 7.413, 20.003], [8.587, 2.715, 21.056], [10.294, 1.336, 22.807], [5.118, 5.063, 20.866], [7.033, 2.496, 18.837], [5.045, 6.913, 24.619], [5.461, 3.136, 17.721], [6.793, 9.309, 22.611], [10.293, 4.06, 22.613], [7.658, 7.488, 17.847], [5.202, 6.414, 18.958], [7.105, 7.874, 16.057], [6.796, 8.058, 24.194], [1.438, 8.511, 19.25], [4.772, 2.657, 12.592], [5.04, 4.104, 24.568], [8.541, 4.105, 24.569], [3.196, 6.002, 19.315], [6.794, 1.336, 22.807], [4.143, 2.793, 19.43], [8.546, 6.913, 24.619], [5.044, 0.223, 23.094], [6.814, 5.106, 18.839], [4.844, 7.705, 17.382], [3.294, 4.059, 22.609], [2.878, 1.004, 19.816], [7.072, 3.812, 20.554], [1.543, 0.223, 23.092], [6.996, 10.32, 18.792], [5.044, 5.473, 23.095], [5.043, 9.353, 24.567], [8.543, 0.224, 23.094], [6.794, 4.058, 22.611], [9.85, 10.059, 18.506], [3.209, 4.276, 20.523], [1.542, 9.354, 24.565], [6.338, 3.501, 15.946], [5.191, 0.262, 20.995], [3.294, 9.308, 22.61], [10.294, 2.809, 24.195], [3.742, 6.4, 16.085], [1.543, 5.474, 23.095], [1.543, 6.913, 24.619], [8.001, 9.3, 14.529], [5.659, 0.609, 13.956], [1.021, 3.638, 15.108], [4.003, 7.262, 12.766], [2.117, 3.857, 12.556], [4.518, 4.964, 17.418], [0.594, 3.128, 16.672], [8.691, 6.899, 15.188], [9.773, 2.184, 18.925], [1.78, 2.726, 20.469], [3.054, 9.748, 16.291], [5.813, 0.496, 11.353], [8.275, 1.122, 16.424], [10.224, 6.533, 17.398], [6.246, 9.714, 16.174], [3.594, 3.539, 13.513], [5.762, 7.066, 12.534], [4.611, 4.77, 14.327], [3.812, 7.51, 14.456], [8.547, 1.035, 18.287], [6.563, 9.637, 20.476], [2.799, 2.842, 14.887], [4.6, 10.047, 17.197], [6.026, 6.245, 15.605], [0.003, 2.549, 13.896], [0.431, 6.967, 15.617], [8.48, 10.154, 20.919], [7.408, 0.446, 14.762]]}, "structure_after_r2SCAN": {"cell_angstrom": [10.5, 10.5, 30.0], "elements": "O O Si O O O O O O O Si O O O Si Si O O Si Si O O Si Si O O Si O Si Si O Si Si Si Si Si O Si Si O Si O Si O O O O O Si O O O O O O Si O O O O O O O Si O O Si O O O O O Hf O O Hf O O O O O Hf Hf Hf O Hf O O O O Hf O O O Hf O O Hf Hf O O O O O O O Hf O O O Hf Hf Hf O O O O O O O O Hf O O O Hf Hf Hf O Hf O Hf O O Hf O O O O Hf Hf Hf O O O Nb Ge O O O O O O O O O O O Ge O O O Nb Nb O Nb O O Nb O Nb", "tags": "010111010010110100001001011111000111000000000101000011110111110111111000211212212211112222212211112211211212211121122121221121121222211211221221111111111111111111111111111", "positions_angstrom": [[8.918, 8.432, 8.559], [3.284, 0.383, 12.314], [9.775, 1.052, 7.326], [7.961, 10.173, 10.327], [9.781, 8.276, 11.076], [0.825, 0.14, 20.663], [4.837, 8.443, 8.157], [0.725, 6.041, 11.251], [6.283, 1.078, 8.773], [0.777, 1.049, 6.738], [4.73, 1.104, 12.462], [5.702, 6.305, 5.729], [1.247, 10.17, 10.643], [5.009, 6.603, 10.14], [7.134, 6.383, 6.601], [9.471, 2.289, 12.642], [3.78, 4.45, 5.474], [2.109, 9.531, 5.613], [1.842, 8.138, 6.455], [5.511, 2.351, 8.127], [0.35, 7.45, 13.513], [2.535, 3.349, 7.428], [4.111, 5.93, 6.125], [8.013, 3.847, 10.634], [6.579, 3.515, 7.905], [1.753, 7.333, 16.839], [0.552, 1.059, 10.146], [1.699, 5.598, 15.153], [10.232, 7.065, 12.067], [8.521, 8.653, 10.114], [4.159, 5.885, 7.748], [8.142, 3.76, 7.627], [2.794, 3.078, 8.997], [5.901, 4.778, 14.834], [2.009, 5.062, 11.292], [8.56, 5.674, 13.9], [8.94, 2.442, 7.026], [2.239, 0.499, 6.311], [9.228, 8.556, 6.969], [8.087, 7.658, 6.199], [5.133, 6.892, 8.592], [8.111, 5.044, 6.602], [3.501, 2.99, 6.163], [4.367, 2.756, 9.196], [4.866, 2.257, 6.653], [10.277, 1.54, 11.464], [2.849, 6.98, 5.806], [6.933, 5.021, 10.951], [3.508, 9.333, 8.487], [3.264, 0.193, 7.593], [6.653, 6.576, 8.143], [2.259, 8.384, 8.024], [7.332, 7.663, 10.537], [9.876, 5.046, 14.58], [3.327, 5.753, 11.924], [2.702, 9.813, 11.248], [0.204, 7.961, 6.511], [2.365, 4.417, 9.851], [7.387, 2.358, 10.626], [8.837, 6.28, 12.427], [2.791, 8.327, 11.836], [8.182, 1.446, 13.24], [8.663, 4.085, 9.138], [6.879, 0.873, 10.267], [3.694, 9.814, 9.979], [9.035, 3.7, 11.908], [6.348, 6.529, 11.081], [1.795, 1.953, 9.603], [7.213, 4.781, 13.882], [9.102, 10.183, 6.716], [2.8, 1.732, 5.381], [9.939, 0.973, 8.945], [9.663, 8.136, 23.917], [1.178, 0.847, 17.939], [7.839, 5.376, 20.638], [6.162, 2.889, 23.919], [0.83, 5.354, 20.663], [0.916, 4.182, 24.291], [2.663, 1.413, 22.529], [3.224, 9.924, 18.513], [9.661, 9.388, 22.333], [2.663, 2.887, 23.917], [1.326, 9.527, 17.193], [9.759, 9.416, 20.121], [0.015, 8.88, 15.802], [8.182, 6.255, 18.712], [7.913, 1.743, 24.343], [2.663, 6.664, 22.531], [6.164, 6.663, 22.531], [7.911, 9.432, 24.291], [7.913, 5.551, 22.818], [5.462, 7.928, 19.905], [9.664, 6.666, 22.527], [0.912, 1.741, 24.341], [9.766, 3.581, 20.268], [9.706, 4.93, 18.808], [4.378, 1.373, 16.812], [0.663, 6.584, 18.781], [2.663, 8.137, 23.918], [4.412, 1.741, 24.343], [9.332, 7.466, 19.802], [7.983, 2.784, 20.794], [9.662, 1.415, 22.53], [4.522, 5.078, 20.588], [6.366, 2.563, 18.665], [4.413, 6.991, 24.343], [4.882, 3.153, 17.462], [6.162, 9.387, 22.334], [9.662, 4.138, 22.337], [7.361, 7.674, 17.574], [4.641, 6.435, 18.79], [6.883, 7.923, 15.759], [6.164, 8.136, 23.918], [0.824, 8.582, 18.948], [4.477, 2.709, 12.374], [4.408, 4.182, 24.292], [7.909, 4.183, 24.293], [2.63, 6.016, 19.076], [6.163, 1.414, 22.531], [3.485, 2.819, 19.117], [7.915, 6.991, 24.343], [4.413, 0.301, 22.818], [6.305, 5.238, 18.606], [4.415, 7.741, 17.238], [2.662, 4.137, 22.333], [2.241, 1.068, 19.501], [6.487, 3.909, 20.303], [0.911, 0.302, 22.816], [6.198, 10.356, 18.485], [4.412, 5.552, 22.819], [4.412, 9.431, 24.291], [7.911, 0.302, 22.818], [6.162, 4.136, 22.335], [9.068, 10.132, 18.362], [2.59, 4.298, 20.246], [0.911, 9.432, 24.289], [5.971, 3.525, 15.815], [4.496, 0.279, 20.686], [2.663, 9.386, 22.334], [9.663, 2.887, 23.919], [3.451, 6.458, 15.876], [0.912, 5.552, 22.819], [0.911, 6.991, 24.343], [7.797, 9.348, 14.34], [5.447, 0.808, 13.879], [0.863, 3.718, 15.066], [3.907, 7.231, 12.626], [1.873, 3.885, 12.446], [4.035, 5.002, 17.201], [0.588, 3.403, 16.716], [8.464, 6.934, 14.94], [9.178, 2.302, 18.649], [1.155, 2.782, 20.216], [2.866, 9.767, 15.892], [5.71, 0.543, 11.321], [7.791, 1.203, 16.271], [9.832, 6.582, 17.16], [5.902, 9.688, 15.872], [3.37, 3.599, 13.375], [5.68, 7.044, 12.488], [4.403, 4.839, 14.132], [3.697, 7.591, 14.283], [7.938, 1.115, 18.157], [5.934, 9.702, 20.215], [2.652, 2.928, 14.807], [4.326, 10.031, 16.948], [5.797, 6.249, 15.523], [-0.13, 2.485, 13.953], [0.174, 7.05, 15.464], [7.812, 10.288, 20.633], [7.197, 0.5, 14.584]]}, "run_times": ["melt and quench of 2 cells with the learned potential PET-MAD, 64 runs (171 atoms): 3,231 to 6,951 s each on 4 vCPUs (AMD EPYC).", "r²SCAN relaxation, 127 runs (171 atoms): 97 to 907 s each on 16 vCPUs (AMD EPYC, Intel Xeon).", "HSE06 single point, 4 runs (171 atoms): 388 to 1,281 s each on 16 vCPUs (AMD EPYC, Intel Xeon)."]}